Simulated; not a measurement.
{"formula": "Ag3OsBr2F6", "space_group": "C2/m", "property": "magnetic ordering temperature, exchange couplings and magnons", "method": {"name": "r²SCAN fit to collinear orders' energies, with a classical Monte Carlo", "program": "The DFT code and UppASD 6.0.2", "known_error": "On insulators in our tests, it came within a quarter of the measured ordering temperature for 8 of 17, and was mostly too high."}, "notes": ["The couplings are from the energies of collinear orders, with the relaxed crystal held. 10 runs were made, in cells of up to 24 atoms. The k-meshes have 24 to 27 points.", "They are fitted to E = −Σ J e·e over pairs of unit vectors, so a positive J favours parallel spins. There are 5 couplings, out to 8.9 Å, which take in those of longer bonds. They have as many terms as there are energies, so nothing tests the fit.", "The magnons are from linear spin-wave theory without anisotropy.", "The Curie–Weiss temperature is much rougher than an ordering temperature, and can have the wrong sign where couplings compete.", "A coupling's neighbours are the number of such pairs that an atom of its first site has, on average.", "With the same couplings, quantum spins S would have mean-field and Curie–Weiss temperatures (S + 1)/S times as large as these classical ones.", "The values leave out spin–orbit coupling.", "The remaining notes are on the crystal's structure and ground state.", "With spin–orbit coupling a gap in r²SCAN is usually too narrow, so it needn't be nearer the real one than the gap without.", "The magnetic orders were compared without spin–orbit coupling, which is strong on Os, and can change which is lowest.", "r²SCAN can choose the wrong magnetic order, or give one to a crystal that really has none."], "caution": "The crystal's structure or ground state is in some doubt; see the notes after the results.", "values": {"neel_temperature_K": 5.0, "mean_field_temperature_K": 7.5, "curie_weiss_temperature_K": -9.7, "model_keeps_the_order": true, "magnon_bandwidth_meV": 1.5, "fastest_magnon_speed_km_per_s": 0.94, "slowest_magnon_speed_km_per_s": 0.51, "mean_spins_with_what_they_induce_μB": {"Os": 3.0}, "chief_couplings": [{"pair": "Os–Os", "distance_Å": 4.65, "neighbours": 2, "spins": "opposed", "J_meV": -0.58}, {"pair": "Os–Os", "distance_Å": 7.05, "neighbours": 2, "spins": "parallel", "J_meV": -0.03}, {"pair": "Os–Os", "distance_Å": 7.7, "neighbours": 4, "spins": "opposed", "J_meV": -0.24}, {"pair": "Os–Os", "distance_Å": 8.44, "neighbours": 4, "spins": "opposed", "J_meV": -0.03}, {"pair": "Os–Os", "distance_Å": 8.91, "neighbours": 4, "spins": "parallel", "J_meV": -0.05}]}, "structure": {"cell": {"a": 13.687, "b": 7.046, "c": 4.649, "beta": 91.29}, "sites": [["Ag", "2a", 0, 0, 0], ["Ag", "4f", 0.25, 0.25, 0.5], ["Os", "2d", 0, 0.5, 0.5], ["Br", "4i", 0.1867, 0, 0.1353], ["F", "4i", 0.3876, 0, 0.7289], ["F", "8j", 0.0603, 0.3069, 0.725]], "relaxed_in": "r²SCAN", "starting_structure": "a calculated one from the Alexandria database"}, "ground_state": {"method": "r²SCAN", "program": "dft", "energy_above_hull_meV_per_atom": 0, "magnetic_order": "antiferromagnetic"}, "notes_on_the_results": {"notes": ["All of one atom's couplings add up to: Os +1.95 meV. In such a sum each counts as positive where it favours this order. In the model, parallel spins lie 2.2 meV per spin above this order, with the structure held.", "In the model this order is stable against every small turn, so no spiral, canting or other order lies lower.", "The remaining notes are on the crystal's structure and ground state.", "Without a U, the gap in r²SCAN of a compound with moments on an open d shell can be several times too narrow."]}, "run_times": {"this_property": ["r²SCAN single point, 10 runs (24 atoms, spin-polarised): from 9 s to 30 s (both of those: 3×3×3 k-mesh) on 16 vCPUs, summing to 2.5 min.", "UppASD, classical Heisenberg Monte Carlo temperature scan with the model's ground state and spin waves (2 spins and 16 couplings per cell, supercells of some thousands of spins): 16 s on 16 vCPUs (Intel Xeon).", "Together these used 44 vCPU-minutes."]}}